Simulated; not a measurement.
{"formula": "Rb3Ac3NpS8", "space_group": "R-3m", "property": "orbital make-up of the electronic states", "method": {"name": "r²SCAN+rVV10, with Löwdin's projections of the states", "program": "our DFT code", "known_error": "In our tests on 61 crystals, our DFT code and VASP agreed within 0.05 eV on a centre and 1 point on a share nine times in ten, but another choice of orbitals often changes a share by 10 to 60% of itself, and typically moves a centre by 0.1 eV, or by 0.3 for an early metal's d and 0.7 for a metal's p."}, "notes": ["Our DFT code projects the states on free atoms' orbitals, made orthogonal by Löwdin's method, and our own script averages over energy, so counts and shares are approximate.", "A shell's centre is the mean energy of the middle 80% of its filled states, over all its element's atoms, and its marks are the means around their 10% and 90% points. Its count includes its share of the bonds, so a formally empty shell has one too.", "Energies are from the valence-band top, and states are counted down to −12 eV, or −17 for Rb 4p, Ac 6d, Np 6d and S 3p. A shell may have gaps between its marks, so its centre is a mean and needn't be a level. Weight in a distant band can pull a mark far out, and the centre too.", "In reality the 5f states of Np are much changed by spin–orbit coupling and by correlation, which are left out, so their figures are only a rough guide.", "The shares of the highest filled and the lowest empty state are means over any states that are degenerate with them. Those within 0.3 eV can differ, since a flatter band nearby can outweigh that state.", "The rest of the states lies in shells that aren't named, such as most elements' outer s, or in no orbital, as between the atoms. Most metals' empty p shells aren't projected on, so their neighbours' counts and shares take in part of that weight.", "The d shells of Ac and Np are wide enough to take in part of the neighbours' states, so their weight in the filled states can be too high.", "The f shell of Ac is empty in the free atom, so its count is mixed in from other states, and its weight in the filled states depends much on the projection.", "These states are calculated without spin–orbit coupling, which would split Rb 4p.", "The remaining notes are on the crystal's structure and ground state.", "A partly filled 5f shell has several states in r²SCAN, and a calculation can end in one that is up to 0.1 eV per atom above the lowest, with another gap and another ranking of the magnetic orders.", "The ground state's moments on neptunium are the spins alone, without the orbital moments that spin–orbit coupling brings. The real moments on neptunium, and their order, may be quite different, or they may vanish.", "r²SCAN puts the filled 5f levels of neptunium too high and the empty ones too low, so the real gap may be much wider than r²SCAN's.", "With spin–orbit coupling a gap in r²SCAN+rVV10 is usually too narrow, so it needn't be nearer the real one than the gap without.", "r²SCAN+rVV10 can choose the wrong magnetic order, or give one to a crystal that really has none."], "caution": "The crystal's structure or ground state is in some doubt; see the notes after the results.", "values": {"filled_shells": {"Rb 4p": {"electrons_per_atom": 6.0, "centre_eV": -10.34, "lower_mark_eV": -10.9, "upper_mark_eV": -10.1}, "Ac 6d": {"electrons_per_atom": 1.7, "centre_eV": null, "lower_mark_eV": null, "upper_mark_eV": -1.3}, "Ac 5f": {"electrons_per_atom": 0.5, "centre_eV": -2.6, "lower_mark_eV": -10.9, "upper_mark_eV": -0.9}, "Np 6d": {"electrons_per_atom": 2.3, "centre_eV": null, "lower_mark_eV": null, "upper_mark_eV": -1.6}, "Np 5f": {"electrons_per_atom": 3.9, "centre_eV": -0.67, "lower_mark_eV": -1.6, "upper_mark_eV": -0.2}, "S 3p": {"electrons_per_atom": 4.8, "centre_eV": -1.68, "lower_mark_eV": -2.7, "upper_mark_eV": -0.9}}, "shares_within_0.3_eV_of_the_valence_band_top_percent": {"Np 5f": 71, "S 3p": 24, "Ac 6d": 2, "Ac 5f": 1, "the rest": 2}, "shares_within_0.3_eV_of_the_conduction_band_bottom_percent": {"Np 5f": 80, "S 3p": 10, "Ac 6d": 6, "Ac 5f": 2, "the rest": 3}, "shares_of_the_highest_filled_state_percent": {"Np 5f": 58, "S 3p": 38, "Ac 5f": 2, "the rest": 2}, "shares_of_the_lowest_empty_state_percent": {"Np 5f": 81, "Ac 6d": 10, "S 3p": 5, "Ac 5f": 1, "the rest": 3}, "other_spins_edge_below_the_valence_band_top_eV": 0.76, "other_spins_edge_above_the_conduction_band_bottom_eV": 0.72, "top_and_bottom_have_opposite_spins": false}, "structure": {"cell": {"a": 8.684, "c": 23.098}, "sites": [["Rb", "9d", 0.5, 0, 0.5], ["Ac", "9e", 0.5, 0, 0], ["Np", "3a", 0, 0, 0], ["S", "6c", 0, 0, 0.2642], ["S", "18h", 0.1531, 0.8469, 0.0642]], "relaxed_in": "r²SCAN+rVV10", "starting_structure": "a calculated one from the Alexandria database"}, "ground_state": {"method": "r²SCAN+rVV10", "program": "our DFT code", "energy_above_hull_meV_per_atom": 44, "magnetic_order": "ferromagnetic", "kind_of_order_is_decided_in_this_method": false}, "notes_on_the_results": {"notes": ["Part of Ac 6d lies far down, among the s bands, which pull its lower mark down to −11.6 eV, and can pull its centre too, which comes out at −3.55 eV, so neither is given as a value.", "Part of Np 6d lies far down, among the s bands, which pull its lower mark down to −11.6 eV, and can pull its centre too, which comes out at −3.74 eV, so neither is given as a value.", "The highest energy at which Rb 4p holds most of the states is −9.91 eV, and the next band begins 6.75 eV above that.", "The remaining notes are on the crystal's structure and ground state.", "The magnetic order is undecided, since the lowest states are too close to rank with confidence."]}, "run_times": {"this_property": ["Our DFT code, r²SCAN+rVV10 single point with density of states (15 atoms, 4×4×4 k-mesh, 8×8×8 k-mesh for the density of states, spin-polarised): 2.3 min on 16 vCPUs (Intel Xeon)."]}}